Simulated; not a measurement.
{"formula": "CaSnO3", "space_group": "Pnma", "property": "Seebeck coefficient against doping and temperature", "of": {"carriers": "holes"}, "method": {"name": "Boltzmann equation at a constant relaxation time, on r²SCAN's bands with spin–orbit coupling", "program": "The DFT code and BoltzTraP2 26.3.1", "known_error": "In our only tests with gaps over 1 eV in r²SCAN, on three oxides and TiCoSb, whose gaps reach 2.2 eV, it fell short of all 14 measured coefficients, typically by a third."}, "notes": ["BoltzTraP2 interpolated the bands from 148 k-points that symmetry leaves distinct, and misses further points near the edges by about 2 meV.", "Each mass is that of one parabolic band with as many holes and the same conductivity or Seebeck coefficient.", "The values without an axis are for grains of all orientations side by side.", "While one sign of carrier conducts, the coefficient depends on how the relaxation time changes with energy, and not on its length. The second set of values has scattering in proportion to the density of states, which in doped crystals missed measurements by more, nearly always falling short, and sometimes had the wrong sign.", "Doping only moves the Fermi level in the static crystal's bands, which is crude at 10²¹ per cm³. Phonon drag and polarons are left out, and whether the crystal can be so doped or so heated isn't calculated.", "The remaining notes are on the crystal's structure and ground state.", "The gap in r²SCAN is typically 20 to 30% too narrow, by our tests."], "caution": "Some of these results are doubtful; see the notes after them.", "values": {"net_doping_per_cm3": [1e+18, 1e+19, 1e+20, 1e+21], "seebeck_coefficient_microvolt_per_K": {"300 K": [723, 525, 329, 147], "600 K": [823, 625, 427, 235], "900 K": [882, 684, 486, 291]}, "seebeck_coefficient_with_scattering_by_density_of_states_microvolt_per_K": {"300 K": [663, 464, 269, 86], "600 K": [754, 555, 357, 163], "900 K": [814, 615, 417, 221]}, "seebeck_coefficient_by_axis_microvolt_per_K": {"a": {"300 K": [708, 510, 313, 128], "600 K": [802, 604, 406, 214], "900 K": [873, 675, 478, 284]}, "b": {"300 K": [749, 551, 355, 174], "600 K": [864, 666, 468, 276], "900 K": [912, 713, 515, 319]}, "c": {"300 K": [720, 522, 325, 142], "600 K": [804, 606, 408, 213], "900 K": [857, 659, 461, 264]}}, "conductivity_over_relaxation_time_1e18_per_ohm_m_s": {"300 K": [0.0072, 0.072, 0.72, 6.4], "600 K": [0.0043, 0.043, 0.43, 3.9], "900 K": [0.0029, 0.029, 0.29, 2.7]}, "conductivity_over_relaxation_time_by_axis_1e18_per_ohm_m_s": {"a": {"300 K": [0.0069, 0.069, 0.68, 5.7], "600 K": [0.0035, 0.035, 0.35, 3.1], "900 K": [0.0022, 0.022, 0.22, 2.0]}, "b": {"300 K": [0.0054, 0.054, 0.54, 5.3], "600 K": [0.0043, 0.043, 0.43, 4.1], "900 K": [0.0034, 0.034, 0.33, 3.3]}, "c": {"300 K": [0.0094, 0.094, 0.93, 8.2], "600 K": [0.0052, 0.052, 0.51, 4.6], "900 K": [0.0031, 0.031, 0.31, 2.9]}}, "fermi_level_below_the_valence_band_top_eV": {"300 K": [-0.16, -0.1, -0.03, 0.04], "600 K": [-0.38, -0.26, -0.14, -0.02], "900 K": [-0.64, -0.46, -0.28, -0.1]}, "conductivity_mass_in_electron_masses": {"300 K": [3.9, 3.9, 3.9, 4.4], "600 K": [6.5, 6.5, 6.6, 7.1], "900 K": [9.8, 9.8, 9.9, 10]}, "seebeck_mass_in_electron_masses": {"300 K": [5.9, 5.9, 5.9, 5.9], "600 K": [6.4, 6.4, 6.4, 6.5], "900 K": [6.8, 6.8, 6.8, 6.8]}, "highest_power_factor_over_relaxation_time_1e10_W_per_m_K2_s": {"300 K": 14, "600 K": 22, "900 K": 23}, "doping_at_that_power_factor_per_cm3": {"300 K": 8e+20, "600 K": 1e+21, "900 K": 1e+21}, "seebeck_coefficient_at_that_power_factor_microvolt_per_K": {"300 K": 160, "600 K": 235, "900 K": 291}, "gap_of_these_bands_eV": 3.25}, "structure": {"cell": {"a": 5.684, "b": 7.894, "c": 5.513}, "sites": [["Ca", "4c", 0.0533, 0.25, 0.4859], ["Sn", "4a", 0, 0, 0], ["O", "4c", 0.4615, 0.25, 0.6034], ["O", "8d", 0.2012, 0.5542, 0.6978]], "relaxed_in": "r²SCAN", "starting_structure": "a measured one from the Crystallography Open Database"}, "ground_state": {"method": "r²SCAN", "program": "dft", "energy_above_hull_meV_per_atom": 0, "magnetic_order": "none"}, "notes_on_the_results": {"notes": ["The bands have a gap of 3.25 eV, against a gap of 3.25 eV without spin–orbit coupling.", "Within 0.3 eV of their top, the valence bands have maxima at the zone-boundary point k = (0.5, 0, 0.5) (one valley, shared by 2 bands), at a point near k = (0, 0, 0.37) (2 valleys, 0.10 eV lower), at Γ (one valley, 0.12 eV lower), at a point near k = (0, 0.38, 0) (2 valleys, 0.12 eV lower) and further off at other points. Here k is in the reciprocal axes of the conventional cell. Valleys with a barrier of under 15 meV between them count as one.", "The highest power factor is sought among the dopings of 10¹⁷ to 10²¹ per cm³ that give the coefficient the carriers' own sign, and leave the Fermi level within 0.5 eV of the gap. At 600 and 900 K it is still rising at one of those limits."]}, "run_times": {"this_property": ["r²SCAN+SOC single point with band energies, 3 runs (20 atoms, 36 k-points): from 85 s (bands at 36 k-points) to 1.8 min (bands at 33 k-points) on 16 vCPUs, summing to 5.0 min.", "BoltzTraP2, band interpolation and Boltzmann transport (20 atoms, 20 bands, 148 irreducible k-points): 7 s on 4 vCPUs (Intel Xeon).", "BoltzTraP2, band interpolation and search for valleys (20 atoms, 20 bands, 148 irreducible k-points): 3 s on 4 vCPUs (Intel Xeon).", "Together these used 81 vCPU-minutes."]}}